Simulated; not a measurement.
{"formula": "KCoSnO4", "space_group": "P2/m", "property": "electric field gradients and quadrupole couplings", "method": {"name": "r²SCAN+U (U = 2.3 eV on Co)", "program": "dft", "known_error": "In our tests on 74 crystals, none a known magnet or with a U, 83 quadrupole couplings lay typically 10% from the measured ones, but small ones can be far off, and in four salts with nearly degenerate d orbitals Fe's Mössbauer splittings were mostly 1.6 to 3 times too large."}, "notes": ["The gradients are for atoms at rest. Vzz is the tensor's principal value of largest size. A coupling is the size of eQVzz/h, for the isotope's tabulated quadrupole moment Q (Stone, IAEA, INDC(NDS)-0833, 2021). A site's number counts its element's sites in the structure's order.", "Spin–orbit coupling is left out, which can move the gradients at and beside Sn. In our tests it moved some heavy elements' by next to nothing, and Bi's in Bi₂Se₃ by over half.", "The remaining notes are on the crystal's structure and ground state.", "In a compound of low-spin Fe, Co or Ni without moments, the gap in r²SCAN+U can be too wide as well as too narrow."], "caution": "Some of these results are doubtful; see the notes after them.", "values": {"sites": {"K": {"Vzz_1e21_V_per_m2": -5.08, "asymmetry": 0.43, "isotope": "39K", "quadrupole_coupling_size_MHz": 7.41, "highest_NQR_line_MHz": 3.82}, "Co": {"Vzz_1e21_V_per_m2": 2.78, "asymmetry": 0.99, "isotope": "59Co", "quadrupole_coupling_size_MHz": 28.2, "highest_NQR_line_MHz": 5.41}, "Sn": {"Vzz_1e21_V_per_m2": 9.8, "asymmetry": 0.42}, "O1": {"Vzz_1e21_V_per_m2": -3.84, "asymmetry": 0.64, "isotope": "17O", "quadrupole_coupling_size_MHz": 2.38, "highest_NQR_line_MHz": 0.668}, "O2": {"Vzz_1e21_V_per_m2": -5.06, "asymmetry": 0.45, "isotope": "17O", "quadrupole_coupling_size_MHz": 3.13, "highest_NQR_line_MHz": 0.906}}}, "structure": {"cell": {"a": 5.149, "b": 3.053, "c": 6.282, "beta": 90.98}, "sites": [["K", "1a", 0, 0, 0], ["Co", "1c", 0, 0, 0.5], ["Sn", "1h", 0.5, 0.5, 0.5], ["O", "2m", 0.3206, 0, 0.6652], ["O", "2n", 0.145, 0.5, 0.3416]], "relaxed_in": "r²SCAN+U (U = 2.3 eV on Co)", "starting_structure": "a calculated one, made by putting other elements into a structure from the Materials Project or the Crystallography Open Database and relaxing it with the learned potential PET-OMat"}, "ground_state": {"method": "r²SCAN+U", "program": "dft", "energy_above_hull_meV_per_atom": 34, "magnetic_order": "none"}, "notes_on_the_results": {"notes": ["By Löwdin's projections, Co's d orbitals hold 7.29 electrons, and dxy + dx²−y² − (dxz + dyz)/2 − dz² is +0.16, with z along the axis of Vzz. These counts move charge from anions to cations, so they compare only between sites with like neighbours, and to about 0.03 electron. A positive imbalance makes Vzz more positive, but uneven p orbitals, which aren't counted, often outweigh it.", "Where the asymmetry is near 1, Vzz's sign and axis say little."]}, "run_times": {"this_property": ["r²SCAN+U single point with electric field gradients (7 atoms, 378 k-points): 27 s on 4 vCPUs (Intel Xeon).", "r²SCAN+U single point (7 atoms, 378 k-points): 35 s on 4 vCPUs (Intel Xeon).", "Together these used 4.1 vCPU-minutes."]}}